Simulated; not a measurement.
{"formula": "Ba6As2PN", "space_group": "P2_1/c", "property": "surface energy and band edges", "of": {"face": "(0 1 0)", "termination": "Ba, with Ba at 0.23 Å and As at 1.08 Å beneath it as cut"}, "method": {"name": "r²SCAN+rVV10 on a slab", "program": "dft"}, "notes": ["The cut breaks 7.1 Ba–As (3.27 to 3.62 Å), 2.4 Ba–N (2.85 Å) and 2.4 Ba–P (3.16 Å) bonds per nm², for the two new faces together.", "The slab is bare and stoichiometric. A learned potential (PET-OMat) chose its cut and starting positions, from which r²SCAN+rVV10 relaxed it."], "caution": "Some of these results are doubtful; see the notes after them.", "structure": {"cell": {"a": 7.675, "b": 8.227, "c": 13.433, "beta": 124.48}, "sites": [["Ba", "4e", 0.1498, 0.0526, 0.2667], ["Ba", "4e", 0.2643, 0.6768, 0.0571], ["Ba", "4e", 0.3901, 0.205, 0.0634], ["As", "4e", 0.2749, 0.0733, 0.75], ["P", "2a", 0, 0, 0], ["N", "2d", 0.5, 0, 0.5]], "relaxed_in": "r²SCAN+rVV10", "starting_structure": "a calculated one from the Alexandria database", "slab": {"atoms": 40, "thickness_A": 16.5, "surface_cell": {"a": 7.68, "b": 11.07, "gamma": 90.4}}}, "values": {"surface_energy_J_per_m2": null, "ionisation_energy_eV": null, "electron_affinity_eV": null}, "ground_state": {"method": "r²SCAN+rVV10", "program": "dft", "energy_above_hull_meV_per_atom": 54, "magnetic_order": "none"}, "notes_on_the_results": {"notes": ["More than 3.5 Å below the face, neighbouring atoms move 0.5 Å against each other as the slab relaxes, so it may no longer be a piece of this crystal. So its figures are unreliable, and none is given as a value.", "The remaining notes are on the crystal's structure and ground state.", "At its size, the gap in r²SCAN+rVV10 is typically 20 to 40% too narrow, by our tests, and can be under half the real one."], "on_the_method": {"known_error": "None applies, since it gives no value."}}, "run_times": {"this_property": ["The learned potential PET-OMat, first guess at the structure, which DFT may not use (20 atoms): 8 s on 4 vCPUs (Intel Xeon).", "The learned potential PET-OMat, screening and relaxations of candidate slabs, 4 runs (at most 128 atoms): from 58 s (1 face) to 7.3 min (14 faces) on 16 vCPUs (Intel Xeon), summing to 11 min.", "r²SCAN+rVV10 relaxation in a fixed cell, 9 runs (cell with vacuum): from 55 s (40 atoms, 6 k-points, 7 steps) to 12 min (60 atoms, 15 k-points, 12 steps) on 16 vCPUs, summing to 30 min.", "r²SCAN+rVV10 single point, 24 runs: from 14 s (20 atoms, 60 k-points) to 10 min (80 atoms, 28 k-points, cell with vacuum) on 16 vCPUs, summing to 82 min.", "r²SCAN+rVV10 single point with band energies, 4 runs: from 15 s (20 atoms, 24 k-points, bands at 1 k-point) to 11 min (60 atoms, 32 k-points, bands at 17 k-points, cell with vacuum) on 16 vCPUs (Intel Xeon), summing to 15 min.", "HSE06 single point with band energies (20 atoms, 18 k-points, bands at 2 k-points): 34 s on 32 vCPUs (Intel Xeon).", "HSE06 single point (40 atoms, 6 k-points, cell with vacuum): 4.3 min on 16 vCPUs (Intel Xeon).", "Together these used 38 vCPU-hours.", "These runs were for 6 cuts of its faces together."]}}